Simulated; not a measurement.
{"formula": "(NH4)4P4S8·2H2O", "space_group": "Pbam", "property": "spin–orbit splittings at the band edges", "method": {"name": "r²SCAN with spin–orbit coupling", "program": "dft", "known_error": "In our tests on 11 semiconductors with no atom heavier than tellurium, r²SCAN's split-off energies were typically 5% under the measured ones (in Carrier and Wei, arXiv:cond-mat/0403409), while its gaps are usually too narrow, and its spin splittings have had only one test against measurement (Sakano et al., arXiv:1205.3005)."}, "notes": ["The bands, and so the gap, were made self-consistent with spin–orbit coupling, with no atom moved.", "The crystal has an inversion, which with time reversal keeps every level twofold, so no band's spins are split.", "Coordinates of k are in the reciprocal axes of the conventional cell.", "The remaining notes are on the crystal's structure and ground state.", "In a crystal of molecules, the gap in r²SCAN+rVV10 was typically 35 to 45% narrower than by G₀W₀ in our tests."], "values": {"r²SCAN_gap_without_the_coupling_eV": 2.92, "r²SCAN_gap_with_the_coupling_eV": 2.92, "valence_top_at": "zone-boundary point k = (0, 0, 0.5)", "conduction_bottom_at": "near k = (0.13, 0, 0)", "valence_spin_splitting_meV": 0, "valence_spin_splitting_coefficient_α_eV_Å": 0, "conduction_spin_splitting_meV": 0, "conduction_spin_splitting_coefficient_α_eV_Å": 0}, "structure": {"cell": {"a": 8.143, "b": 14.008, "c": 8.645}, "sites": [["N", "4g", 0.1973, 0.1905, 0], ["N", "4h", 0.1151, 0.8415, 0.5], ["H", "4g", 0.0713, 0.1856, 0], ["H", "4g", 0.2382, 0.2607, 0], ["H", "4h", 0.2399, 0.8312, 0.5], ["H", "4h", 0.0918, 0.9133, 0.5], ["H", "8i", 0.065, 0.8088, 0.4044], ["H", "8i", 0.1843, 0.9105, 0.089], ["H", "8i", 0.2615, 0.655, 0.0967], ["P", "8i", 0.0808, 0.5675, 0.3661], ["O", "4g", 0.1498, 0.8729, 0], ["S", "8i", 0.0426, 0.3233, 0.2769], ["S", "8i", 0.1951, 0.0386, 0.2883]], "relaxed_in": "r²SCAN+rVV10", "starting_structure": "a measured one from the Crystallography Open Database"}, "ground_state": {"method": "r²SCAN+rVV10", "program": "dft", "energy_above_hull_meV_per_atom": 14, "magnetic_order": "none"}, "notes_on_the_results": {"notes": ["Without the coupling, neither edge is a threefold level that lies clear of the other bands, so no split-off energy is given."]}, "run_times": {"this_property": ["r²SCAN single point, 2 runs (76 atoms): 11 s (12 k-points) and 20 s (48 k-points) on 16 vCPUs (AMD EPYC).", "r²SCAN single point with band energies, 3 runs (76 atoms, 12 k-points): from 11 s (bands at 12 k-points) to 34 s (bands at 75 k-points) on 16 vCPUs, summing to 69 s.", "r²SCAN+SOC single point with band energies (76 atoms, 12 k-points, with a search for the band edges over many further k-points): 35 s on 16 vCPUs (Intel Xeon).", "Together these used 36 vCPU-minutes."]}}